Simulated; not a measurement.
{"material": "ZrO2 with V on 6.25% of the cation sites and N on 3.12% of the anion sites, stress-free", "series": ["Fluorite oxides with 2 V on cation sites and 2 N on anion sites, in a cell of 32 formula units, stress-free: the host changes", "ZrO2 with 2 X on cation sites and 2 N on anion sites, in a cell of 32 formula units, stress-free: the element X changes", "ZrO2 with n V on cation sites and n N on anion sites, in a cell of 32 formula units, stress-free: the number n changes"], "method": "Plane-wave PAW DFT in our DFT code, with static nuclei, in a neutral periodic cell of 32 formula units, Zr30V2O62N2. Structures were searched with the learned potential PET-MAD, which also proposed the steps, and relaxed on r²SCAN+rVV10's forces at the k-point (¼, ¼, ¼). Values in r²SCAN, PBEsol and LDA are each relaxed again in that functional, on its own lattice, and HSE06's are single points on the r²SCAN+rVV10 structures. Energies, gaps and charges are taken on four k-points that include Γ, after a search for lower electronic states, which also tries spin in the main method, and in the others if the gap is narrow. A gap is between the last filled and the first empty level there, a defect's included. The smooth cutoff is centred at 570 eV, or 510 eV in HSE06. The cell's edges are free and its angles held, but for the monoclinic phase's own. The polar phase's long axis is a, its polar and spacer layers alternate along b, and its polar axis is c. Space groups are those of the pure oxides. Each phase was tested for a plateau by relaxing its atoms further, towards 0.001 eV/Å, and then its cell if they moved, and any fall of over 0.5 meV per formula unit was kept. The cations are in one fixed quasi-random arrangement. Coordinations are Hoppe's effective ones, with their weighted bond lengths. PET-MAD tried each compensating vacancy or guest anion on each site in turn, separately in each stress-free phase. The search for the tetragonal phase leans against forms in which Hf and Zr lose their eighth bond, and of two searches for a sevenfold phase, one that keeps it whole is preferred to one that half collapses. Two cells' levels are lined up by the mean electrostatic potential at their O atoms. There is no vibrational, surface or interface energy.", "known_errors": ["The checks against measurements give mean differences, for r²SCAN+rVV10 unless another method is named. Our marks were set beforehand. A value's is in brackets, and changes between compositions or stresses have to be within 50% of their size, with 80% going the right way.", "The polar phase's lattice constants, against measured ones of HfO2 with Ce, Y or Zr and of ZrO2: 0.6% off on 16 values (mark 1%). This met our marks.", "The HSE06 gap, against a film of Hf0.5Zr0.5O2: 6% too high on 1 value (mark 10%). This met our marks.", "The tetragonal phase's energy over the monoclinic's at 0 K, against the heats of that change in hot HfO2 and ZrO2: 28% too high on 2 values (mark 30%); the change is 98% off. This missed our marks.", "Whether the dopants with which one lab found a high remanent polarisation (Y, La, Sr, Ba, Nd, Sm and Er) favour polar over monoclinic HfO2, at 6.25%, more than those with a low one (Al, Ga, In, Mg, Co and Ni): 42 of 42 pairs go the right way. This met our marks. The order within either group wasn't tested.", "Which way HfO2's phases move with more Y, Sr, Ba, Mg or Ce, against experiment: 5 of 6 go the right way. This met our marks. The wrong one is Mg's.", "Other dopants weren't checked, nor the effects of vacancies or strain.", "VASP's r²SCAN+rVV10 differs by 6% on 23 energies (of 36 meV per formula unit on average).", "In undoped crystals, on 33 energies (of 47 meV per formula unit on average), the differences from the RPA are 6% for r²SCAN+rVV10, 33% for r²SCAN, 13% for PBEsol, 35% for LDA and 50% for HSE06.", "A doped cell's stress-free phases are searched twice, the second time harder. So a lower form may remain.", "Another quasi-random arrangement of the dopants changed 84 energies between phases by 24% on average, and 28 meV per formula unit at most."], "energy_over_the_polar_phase_meV_per_formula_unit": {"monoclinic (P2₁/c)": {"r²SCAN+rVV10": -35.5, "r²SCAN": -49.8, "PBEsol": -55.2, "LDA": -43.7, "HSE06": -62.5, "methods_agree_on_the_sign": "yes"}, "antipolar orthorhombic (Pbca)": {"r²SCAN+rVV10": -1.3, "r²SCAN": 6.0, "PBEsol": -0.8, "LDA": -6.3, "HSE06": 11.0, "methods_agree_on_the_sign": "no"}, "tetragonal (P4₂/nmc)": {"r²SCAN+rVV10": 2.7, "r²SCAN": 5.7, "PBEsol": 3.0, "LDA": -7.7, "HSE06": 10.6, "methods_agree_on_the_sign": "no"}}, "lowest_of_these": {"r²SCAN+rVV10": "monoclinic", "r²SCAN": "monoclinic", "PBEsol": "monoclinic", "LDA": "monoclinic", "HSE06": "monoclinic"}, "r²SCAN+rVV10_over_the_polar_phase_in_two_other_quasi_random_arrangements_searched_once_meV_per_formula_unit": [{"monoclinic": -34.1, "antipolar": -2.0, "tetragonal": 17.5}, {"monoclinic": -29.0, "antipolar": -1.2, "tetragonal": 2.2}], "changes": {"from": "ZrO2, stress-free", "the monoclinic (P2₁/c) phase's energy over the polar phase's, in meV per formula unit": {"r²SCAN+rVV10": -1.3, "r²SCAN": 0.6, "PBEsol": -2.5, "LDA": -4.2, "HSE06": 0.2, "methods_agree_on_the_sign": "too close to tell"}, "the antipolar orthorhombic (Pbca) phase's energy over the polar phase's, in meV per formula unit": {"r²SCAN+rVV10": 12.5, "r²SCAN": 16.0, "PBEsol": 10.4, "LDA": 6.9, "HSE06": 18.4, "methods_agree_on_the_sign": "yes"}, "the tetragonal (P4₂/nmc) phase's energy over the polar phase's, in meV per formula unit": {"r²SCAN+rVV10": -24.1, "r²SCAN": -24.7, "PBEsol": -23.0, "LDA": -17.8, "HSE06": -21.1, "methods_agree_on_the_sign": "yes"}, "the polar phase's gap, in eV": {"r²SCAN+rVV10": -2.02, "r²SCAN": -1.99, "PBEsol": -1.84, "LDA": -1.89, "HSE06": -1.78, "methods_agree_on_the_sign": "yes"}, "the polar phase's last filled and first empty levels, in eV": {"HSE06": [0.24, -1.54]}}, "phases": {"polar orthorhombic (Pca2₁)": {"search": "PET-MAD relaxed 171 starts, of which 171 kept this phase, and r²SCAN+rVV10 refined 13.", "r²SCAN+rVV10": {"a_b_c_A": [5.287, 5.044, 5.073], "volume_per_cation_site_A3": 33.82, "by_element": {"V": {"coordination": 3.9, "bond_A": 1.828, "bader_charge_e": 2.19}, "Zr": {"coordination": 6.6, "bond_A": 2.139, "bader_charge_e": 2.69}, "O": {"coordination": 3.3, "bond_A": 2.129, "bader_charge_e": -1.33}, "N": {"coordination": 1.0, "bond_A": 1.641, "bader_charge_e": -1.18}}, "mean_anion_shifts_from_fluorite_A": {"tetragonal_along_a": 0.384, "polar_along_c": 0.262, "antipolar_along_c": 0.27}, "rms_shift_from_the_pure_phase_A": 0.12}, "r²SCAN": {"a_b_c_A": [5.308, 5.055, 5.088]}, "PBEsol": {"a_b_c_A": [5.269, 5.033, 5.06]}, "LDA": {"a_b_c_A": [5.218, 4.997, 5.02]}, "gap_eV": {"r²SCAN+rVV10": 2.38, "r²SCAN": 2.41, "PBEsol": 2.03, "LDA": 2.01, "HSE06": 3.74}, "lowest_sites_found": [{"what": "N", "bonded_sites": ["V", "Zr", "Zr"], "nearest_dopant_A": 2.0}, {"what": "N", "bonded_sites": ["V", "Zr", "Zr"], "nearest_dopant_A": 2.0}]}, "monoclinic (P2₁/c)": {"search": "PET-MAD relaxed 171 starts, of which 170 kept this phase, and r²SCAN+rVV10 refined 13.", "r²SCAN+rVV10": {"a_b_c_A": [5.298, 5.127, 5.197], "angles_deg": [90.0, 90.0, 99.2], "volume_per_cation_site_A3": 34.84, "by_element": {"V": {"coordination": 3.1, "bond_A": 1.771, "bader_charge_e": 2.16}, "Zr": {"coordination": 6.7, "bond_A": 2.141, "bader_charge_e": 2.68}, "O": {"coordination": 3.4, "bond_A": 2.131, "bader_charge_e": -1.33}, "N": {"coordination": 1.0, "bond_A": 1.617, "bader_charge_e": -1.12}}}, "r²SCAN": {"a_b_c_A": [5.334, 5.152, 5.19], "angles_deg": [90.0, 90.0, 99.4]}, "PBEsol": {"a_b_c_A": [5.296, 5.126, 5.18], "angles_deg": [90.0, 90.0, 99.7]}, "LDA": {"a_b_c_A": [5.239, 5.081, 5.152], "angles_deg": [90.0, 90.0, 99.6]}, "gap_eV": {"r²SCAN+rVV10": 2.63, "r²SCAN": 2.63, "PBEsol": 2.31, "LDA": 2.32, "HSE06": 3.93}, "last_filled_and_first_empty_levels'_shifts_from_the_polar_phase_eV": {"HSE06": [-0.07, 0.12]}, "lowest_sites_found": [{"what": "N", "bonded_sites": ["V", "Zr", "Zr"], "nearest_dopant_A": 2.1}, {"what": "N", "bonded_sites": ["V", "Zr", "Zr"], "nearest_dopant_A": 2.1}]}, "antipolar orthorhombic (Pbca)": {"search": "PET-MAD relaxed 171 starts, of which 171 kept this phase, and r²SCAN+rVV10 refined 10.", "r²SCAN+rVV10": {"a_b_c_A": [5.242, 5.014, 5.072], "volume_per_cation_site_A3": 33.32, "by_element": {"V": {"coordination": 2.9, "bond_A": 1.801, "bader_charge_e": 2.16}, "Zr": {"coordination": 6.8, "bond_A": 2.147, "bader_charge_e": 2.69}, "O": {"coordination": 3.4, "bond_A": 2.14, "bader_charge_e": -1.33}, "N": {"coordination": 1.0, "bond_A": 1.622, "bader_charge_e": -1.13}}}, "r²SCAN": {"a_b_c_A": [5.251, 5.029, 5.088]}, "PBEsol": {"a_b_c_A": [5.23, 5.003, 5.059]}, "LDA": {"a_b_c_A": [5.193, 4.966, 5.015]}, "gap_eV": {"r²SCAN+rVV10": 2.52, "r²SCAN": 2.52, "PBEsol": 2.22, "LDA": 2.25, "HSE06": 3.84}, "last_filled_and_first_empty_levels'_shifts_from_the_polar_phase_eV": {"HSE06": [-0.15, -0.05]}, "lowest_sites_found": [{"what": "N", "bonded_sites": ["V", "Zr", "Zr"], "nearest_dopant_A": 2.0}, {"what": "N", "bonded_sites": ["V", "Zr", "Zr"], "nearest_dopant_A": 2.0}]}, "tetragonal (P4₂/nmc)": {"search": "PET-MAD relaxed 171 starts, of which 171 kept this phase, and r²SCAN+rVV10 refined 16.", "r²SCAN+rVV10": {"a_b_c_A": [5.215, 5.077, 5.074], "volume_per_cation_site_A3": 33.59, "by_element": {"V": {"coordination": 4.0, "bond_A": 1.783, "bader_charge_e": 2.23}, "Zr": {"coordination": 6.5, "bond_A": 2.143, "bader_charge_e": 2.69}, "O": {"coordination": 3.1, "bond_A": 2.116, "bader_charge_e": -1.33}, "N": {"coordination": 1.1, "bond_A": 1.718, "bader_charge_e": -1.35}}, "rms_shift_from_the_pure_phase_A": 0.21, "share_of_Hf_and_Zr_with_eight_bonds_of_those_that_vacancies_allow": 0.87}, "r²SCAN": {"a_b_c_A": [5.24, 5.088, 5.084]}, "PBEsol": {"a_b_c_A": [5.192, 5.066, 5.063]}, "LDA": {"a_b_c_A": [5.128, 5.028, 5.028]}, "gap_eV": {"r²SCAN+rVV10": 2.93, "r²SCAN": 2.95, "PBEsol": 2.59, "LDA": 2.55, "HSE06": 4.07}, "last_filled_and_first_empty_levels'_shifts_from_the_polar_phase_eV": {"HSE06": [-0.03, 0.29]}, "lowest_sites_found": [{"what": "N", "bonded_sites": ["V", "Zr", "Zr", "Zr"], "nearest_dopant_A": 2.1}, {"what": "N", "bonded_sites": ["V", "Zr", "Zr", "Zr"], "nearest_dopant_A": 2.1}]}, "non-polar orthorhombic (Pbcn)": {"search": "PET-MAD relaxed 371 starts, of which 112 kept this phase, and r²SCAN+rVV10 refined 10.", "not_found": "In r²SCAN+rVV10 it relaxed to a structure nearer to the tetragonal phase. It ended 0.20 Å rms from the pure tetragonal phase, with 0 atoms over 0.7 Å from its sites, and 7% of the way to the antipolar phase. That end lies at +5.4 meV per formula unit from the polar phase."}}, "r²SCAN+rVV10_structure_of_the_polar_phase": {"cell_A": [[10.574, 0.0, 0.0], [0.0, 10.087, 0.0], [0.0, 0.0, 10.147]], "fractional_positions": {"V": "0.0266 0.9910 0.0073; 0.2242 0.4904 0.2605", "Zr": "0.0159 0.0095 0.5003; 0.9870 0.2372 0.2438; 0.9828 0.2408 0.7539; 0.0197 0.5113 0.0048; 0.0101 0.5071 0.5009; 0.9884 0.7416 0.2538; 0.9854 0.7436 0.7473; 0.2379 0.0131 0.2497; 0.2322 0.0051 0.7553; 0.2617 0.2444 0.9988; 0.2651 0.2397 0.5022; 0.2325 0.5099 0.7477; 0.2693 0.7394 0.0040; 0.2610 0.7378 0.4921; 0.5118 0.0108 0.0001; 0.5140 0.0083 0.4992; 0.4911 0.2467 0.2539; 0.4828 0.2453 0.7489; 0.5167 0.5122 0.9956; 0.5138 0.5084 0.4975; 0.4865 0.7434 0.2489; 0.4809 0.7433 0.7447; 0.7376 0.0085 0.2453; 0.7322 0.0119 0.7486; 0.7647 0.2445 0.9971; 0.7675 0.2425 0.4974; 0.7383 0.5073 0.2492; 0.7354 0.5126 0.7493; 0.7639 0.7474 0.0031; 0.7631 0.7450 0.4990", "O": "0.1443 0.1538 0.1345; 0.1156 0.1458 0.3801; 0.1363 0.1446 0.6322; 0.0986 0.1303 0.8862; 0.0665 0.4137 0.1869; 0.1845 0.4115 0.4225; 0.0672 0.4084 0.6745; 0.1791 0.4066 0.9219; 0.1524 0.6317 0.1362; 0.1065 0.6447 0.3831; 0.1327 0.6454 0.6283; 0.1138 0.6507 0.8819; 0.0684 0.9106 0.1690; 0.1792 0.9069 0.4201; 0.0676 0.9088 0.6757; 0.1857 0.9143 0.9399; 0.3892 0.1221 0.1265; 0.3659 0.1068 0.3761; 0.3839 0.1071 0.6261; 0.3568 0.1136 0.8756; 0.4352 0.3370 0.4353; 0.3161 0.3445 0.6766; 0.4299 0.3453 0.9295; 0.4048 0.6284 0.1102; 0.3528 0.6014 0.3590; 0.3816 0.6073 0.6165; 0.3637 0.6081 0.8690; 0.3213 0.8513 0.1753; 0.4300 0.8383 0.4292; 0.3130 0.8416 0.6750; 0.4295 0.8491 0.9186; 0.6400 0.1447 0.1247; 0.6163 0.1433 0.3737; 0.6338 0.1472 0.6236; 0.6044 0.1437 0.8753; 0.5683 0.4103 0.1758; 0.6811 0.4076 0.4247; 0.5662 0.4138 0.6794; 0.6843 0.4123 0.9248; 0.6454 0.6419 0.1248; 0.6125 0.6425 0.3738; 0.6338 0.6452 0.6230; 0.6138 0.6497 0.8736; 0.5688 0.9098 0.1745; 0.6807 0.9102 0.4258; 0.5658 0.9099 0.6751; 0.6838 0.9137 0.9296; 0.8985 0.1004 0.1092; 0.8670 0.1071 0.3677; 0.8853 0.1087 0.6198; 0.8465 0.1289 0.8599; 0.8208 0.3392 0.1769; 0.9330 0.3415 0.4238; 0.8187 0.3482 0.6717; 0.9331 0.3508 0.9279; 0.8928 0.6109 0.1268; 0.8617 0.6089 0.3758; 0.8841 0.6103 0.6254; 0.8653 0.6205 0.8770; 0.8175 0.8390 0.1846; 0.9310 0.8443 0.4283; 0.8176 0.8438 0.6798", "N": "0.3105 0.3753 0.1897; 0.9415 0.8756 0.9361"}}, "run_times": ["one phase's search with PET-MAD, and its r²SCAN+rVV10 relaxations in our DFT code, 20 runs (96 atoms): 733 to 5,366 s each on 8 vCPUs (AMD EPYC, AMD EPYC 9755, Intel Xeon).", "tighter r²SCAN+rVV10 relaxations of the phases in our DFT code, 12 runs (96 atoms): 49 to 121 s each on 8 vCPUs (AMD EPYC 9755, Intel Xeon 6975P-C, Intel Xeon Platinum 8488C).", "r²SCAN+rVV10 single points in our DFT code, with a search for lower electronic states and Bader charges (96 atoms): 3,323 s on 8 vCPUs (AMD EPYC 9755).", "the phases, bands and saddle relaxed again in r²SCAN, in our DFT code, with steps from PET-MAD (96 atoms): 1,806 s on 8 vCPUs (AMD EPYC 9755).", "tighter r²SCAN relaxations of the phases in our DFT code (96 atoms): 193 s on 8 vCPUs (AMD EPYC 9755).", "r²SCAN single points in our DFT code, with a search for lower electronic states (96 atoms): 736 s on 8 vCPUs (AMD EPYC 9755).", "the phases, bands and saddle relaxed again in PBEsol, in our DFT code, with steps from PET-MAD (96 atoms): 1,415 s on 8 vCPUs (AMD EPYC 9755).", "tighter PBEsol relaxations of the phases in our DFT code (96 atoms): 139 s on 8 vCPUs (AMD EPYC 9755).", "PBEsol single points in our DFT code, with a search for lower electronic states (96 atoms): 238 s on 8 vCPUs (AMD EPYC 9755).", "the phases, bands and saddle relaxed again in LDA, in our DFT code, with steps from PET-MAD (96 atoms): 1,593 s on 8 vCPUs (AMD EPYC 9755).", "tighter LDA relaxations of the phases in our DFT code (96 atoms): 148 s on 8 vCPUs (AMD EPYC 9755).", "LDA single points in our DFT code, with a search for lower electronic states (96 atoms): 140 s on 8 vCPUs (AMD EPYC 9755).", "HSE06 single points in our DFT code, with a search for lower electronic states (96 atoms): 57 s on one H100.", "r²SCAN+rVV10 single points in our DFT code, with a search for lower electronic states, 2 runs (96 atoms): 261 to 273 s each on 8 vCPUs (AMD EPYC 9755)."]}